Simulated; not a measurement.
{"formula": "Rb2Ca2Si3O9", "space_group": "Pc", "property": "dielectric response", "method": {"name": "r²SCAN perturbation theory, at 0 K", "program": "dft", "known_error": "In our tests against measurements, in r²SCAN, electronic permittivities of main-group and closed-shell compounds were typically 4% too high (65 crystals), and static ones under 20 were 4% off (85, mostly measured at room temperature)."}, "notes": ["The indices and the reflectance, at normal incidence, hold well below the gap and above the vibrations, and the polarisability is by Clausius and Mossotti's relation. A single permittivity is a mean over directions, and the single index and the reflectance follow from the mean electronic permittivity. The principal indices are listed lowest first, and the birefringence is their spread.", "Tensors have x along a and y in the plane of a and b, and a Born tensor is that of the atom at its site's listed position, with a row for each direction of the field. An element's sites are numbered in the structure's order.", "The listed frequencies are harmonic, at Γ and transverse, with each degenerate set given once. Stability away from Γ wasn't calculated.", "The static permittivity is for a cell that keeps its shape, so it leaves out any part from a piezoelectric strain.", "The remaining notes are on the crystal's structure and ground state.", "The gap in r²SCAN is typically 20 to 30% too narrow, by our tests."], "values": {"static_permittivity": 6.72, "electronic_permittivity": 2.49, "ionic_permittivity": 4.22, "refractive_index": 1.58, "principal_refractive_indices": [1.573, 1.58, 1.584], "birefringence": 0.011, "reflectance_below_the_gap": 0.05, "electronic_polarisability_Å3_per_formula_unit": 20.5, "static_permittivity_tensor": [[6.67, 0, 0.18], [0, 6.33, 0], [0.18, 0, 7.15]], "electronic_permittivity_tensor": [[2.51, 0, 0], [0, 2.48, 0], [0, 0, 2.5]], "born_charges_e": [{"site": "Rb1", "mean": 1.22, "tensor": [[1.29, 0.02, -0.04], [0.05, 1.12, -0.09], [-0.03, -0.1, 1.24]]}, {"site": "Rb2", "mean": 1.23, "tensor": [[1.23, 0.1, -0.06], [0.11, 1.33, 0.07], [-0.06, 0.06, 1.12]]}, {"site": "Ca1", "mean": 2.26, "tensor": [[2.46, -0.04, 0.03], [-0.03, 2.08, -0.02], [0.05, 0.01, 2.22]]}, {"site": "Ca2", "mean": 2.31, "tensor": [[2.28, 0.12, 0.09], [0.1, 2.32, -0.24], [0.1, -0.15, 2.34]]}, {"site": "Si1", "mean": 3.05, "tensor": [[3.0, 0.13, -0.09], [-0.23, 3.0, -0.17], [0.04, 0, 3.16]]}, {"site": "Si2", "mean": 3.02, "tensor": [[2.76, -0.09, 0.15], [-0.09, 3.13, 0.04], [-0.02, -0.17, 3.17]]}, {"site": "Si3", "mean": 3.0, "tensor": [[3.24, 0.21, -0.07], [0.14, 2.78, 0.19], [-0.11, 0.05, 2.99]]}, {"site": "O1", "mean": -1.81, "tensor": [[-1.95, -0.24, 0.31], [-0.22, -1.33, 0.38], [0.32, 0.36, -2.15]]}, {"site": "O2", "mean": -1.81, "tensor": [[-1.71, -0.22, -0.57], [-0.19, -1.49, -0.28], [-0.56, -0.29, -2.23]]}, {"site": "O3", "mean": -1.79, "tensor": [[-1.94, 0.39, 0.1], [0.51, -1.77, -0.38], [0.13, -0.39, -1.66]]}, {"site": "O4", "mean": -1.74, "tensor": [[-1.8, 0.4, -0.2], [0.37, -1.95, 0.05], [-0.16, -0.02, -1.46]]}, {"site": "O5", "mean": -1.79, "tensor": [[-2.15, -0.39, 0.36], [-0.35, -1.57, -0.01], [0.32, -0.04, -1.64]]}, {"site": "O6", "mean": -1.8, "tensor": [[-1.24, 0.13, -0.1], [0.11, -1.95, 0.93], [-0.06, 0.98, -2.2]]}, {"site": "O7", "mean": -1.78, "tensor": [[-1.32, 0.04, 0.03], [0, -1.91, -0.55], [0.02, -0.54, -2.11]]}, {"site": "O8", "mean": -1.78, "tensor": [[-2.19, 0.36, 0.11], [0.35, -1.61, -0.32], [0.06, -0.3, -1.54]]}, {"site": "O9", "mean": -1.8, "tensor": [[-1.95, -0.7, -0.04], [-0.67, -2.19, -0.24], [-0.04, -0.3, -1.26]]}], "infrared_active_frequencies_cm-1": [43, 44, 55, 56, 65, 68, 72, 83, 83, 85, 88, 98, 98, 99, 107, 115, 124, 127, 131, 135, 140, 141, 158, 163, 173, 181, 187, 194, 200, 214, 222, 236, 237, 246, 249, 252, 262, 268, 269, 287, 291, 296, 301, 315, 316, 325, 328, 340, 342, 363, 365, 393, 394, 404, 417, 428, 433, 445, 446, 455, 472, 481, 496, 506, 515, 521, 521, 537, 544, 653, 653, 666, 675, 695, 718, 886, 904, 909, 915, 923, 936, 978, 981, 985, 986, 987, 997, 1013, 1018, 1023, 1034, 1042, 1069], "permittivity_that_each_adds": [0.0, 0.34, 0.22, 0.04, 0.35, 0.1, 0.06, 0.03, 0.02, 0.17, 0.06, 0.14, 0.01, 0.14, 0.02, 0.01, 0.05, 0.26, 0.01, 0.0, 0.02, 0.02, 0.0, 0.03, 0.03, 0.04, 0.02, 0.0, 0.07, 0.0, 0.0, 0.02, 0.02, 0.0, 0.14, 0.06, 0.01, 0.08, 0.14, 0.06, 0.23, 0.05, 0.01, 0.01, 0.01, 0.0, 0.0, 0.01, 0.01, 0.01, 0.01, 0.02, 0.06, 0.11, 0.16, 0.0, 0.05, 0.0, 0.01, 0.03, 0.0, 0.0, 0.11, 0.01, 0.04, 0.0, 0.0, 0.01, 0.02, 0.0, 0.01, 0.01, 0.01, 0.0, 0.01, 0.08, 0.02, 0.01, 0.02, 0.02, 0.08, 0.06, 0.01, 0.02, 0.01, 0.01, 0.0, 0.03, 0.01, 0.04, 0.01, 0.01, 0.0], "other_optical_frequencies_cm-1": [], "highest_polar_longitudinal_frequency_cm-1": 1089}, "structure": {"cell": {"a": 6.605, "b": 7.408, "c": 12.115, "beta": 119.18}, "sites": [["Rb", "2a", 0, 0.0904, 0], ["Rb", "2a", 0.3882, 0.1597, 0.374], ["Ca", "2a", 0.4342, 0.3338, 0.6873], ["Ca", "2a", 0.9028, 0.4349, 0.4184], ["Si", "2a", 0.4357, 0.3625, 0.9572], ["Si", "2a", 0.6758, 0.0848, 0.1804], ["Si", "2a", 0.9907, 0.2433, 0.7246], ["O", "2a", 0.0368, 0.3232, 0.6161], ["O", "2a", 0.2493, 0.2144, 0.8533], ["O", "2a", 0.3017, 0.4933, 0.0067], ["O", "2a", 0.4525, 0.042, 0.6368], ["O", "2a", 0.5515, 0.4653, 0.8849], ["O", "2a", 0.6315, 0.2338, 0.0686], ["O", "2a", 0.7667, 0.1794, 0.3153], ["O", "2a", 0.8277, 0.3532, 0.7642], ["O", "2a", 0.896, 0.0334, 0.6861]], "relaxed_in": "r²SCAN", "starting_structure": "a calculated one from the Materials Project"}, "ground_state": {"method": "r²SCAN", "program": "dft", "energy_above_hull_meV_per_atom": 0, "magnetic_order": "none"}, "notes_on_the_results": {"notes": ["Of the 4.22 that the ions add to the mean permittivity, 0.35 comes from the vibration at 65 cm⁻¹ (kinetic energy 67% Rb and 24% O). The lowest vibration that adds 0.1 or more is at 44 cm⁻¹ (76% Rb and 13% O), and adds 0.34. The polar vibrations' mean frequency, weighted by what each adds and taken over inverse squares, is 93 cm⁻¹.", "The lowest optical vibration's kinetic energy is 79% Rb and 15% O, and the highest one's 61% O and 39% Si."]}, "run_times": {"this_property": ["r²SCAN DFPT Γ-point phonons, permittivity and Born charges with their ground state (32 atoms, 24 k-points, further k-points of its own for the field's response): 2.3 min on 16 vCPUs (AMD EPYC)."]}}